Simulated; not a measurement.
{"formula": "Y3Cu5", "space_group": "Cmcm", "property": "electric field gradients and quadrupole couplings", "method": {"name": "r²SCAN", "program": "dft", "known_error": "In our tests on 74 crystals, 83 quadrupole couplings of various elements lay typically 10% from the measured ones, and within 25% four times in five, though small ones can be far off."}, "notes": ["The gradients are for atoms at rest. Vzz is the tensor's principal value of largest size. A coupling is the size of eQVzz/h, for the isotope's tabulated quadrupole moment Q (Stone, IAEA, INDC(NDS)-0833, 2021). A site's number counts its element's sites in the structure's order."], "caution": "Some of these results are doubtful; see the notes after them.", "structure": {"cell": {"a": 4.118, "b": 9.96, "c": 14.628}, "sites": [["Y", "4c", 0, 0.1261, 0.25], ["Y", "8f", 0, 0.4069, 0.1009], ["Cu", "4c", 0, 0.8337, 0.25], ["Cu", "8f", 0, 0.1133, 0.0404], ["Cu", "8f", 0, 0.2959, 0.6031]], "relaxed_in": "r²SCAN", "starting_structure": "a calculated one from the Open Quantum Materials Database"}, "values": {"sites": {"Y1": {"Vzz_1e21_V_per_m2": -4.39, "asymmetry": 0.83}, "Y2": {"Vzz_1e21_V_per_m2": -1.56, "asymmetry": 0.66}, "Cu1": {"Vzz_1e21_V_per_m2": -5.93, "asymmetry": 0.38, "Vzz_axis": "along c", "isotope": "63Cu", "quadrupole_coupling_size_MHz": 31.5, "highest_NQR_line_MHz": 16.1}, "Cu2": {"Vzz_1e21_V_per_m2": 2.82, "asymmetry": 0.73, "Vzz_axis": "at 83° to its shortest bond (to Cu)", "isotope": "63Cu", "quadrupole_coupling_size_MHz": 15.0, "highest_NQR_line_MHz": 8.13}, "Cu3": {"Vzz_1e21_V_per_m2": 3.88, "asymmetry": 0.64, "Vzz_axis": "at 79° to its shortest bond (to Cu)", "isotope": "63Cu", "quadrupole_coupling_size_MHz": 20.6, "highest_NQR_line_MHz": 11.0}}}, "ground_state": {"method": "r²SCAN", "program": "dft", "energy_above_hull_meV_per_atom": 6, "magnetic_order": "none"}, "notes_on_the_results": {"notes": ["By Löwdin's projections, Cu1's d orbitals hold 9.71 electrons, and dxy + dx²−y² − (dxz + dyz)/2 − dz² is −0.01, with z along the axis of Vzz; Cu2's d orbitals hold 9.73 electrons, and dxy + dx²−y² − (dxz + dyz)/2 − dz² is 0.00, with z along the axis of Vzz; Cu3's d orbitals hold 9.73 electrons, and dxy + dx²−y² − (dxz + dyz)/2 − dz² is 0.00, with z along the axis of Vzz. These counts move charge from anions to cations, so they compare only between sites with like neighbours, and to about 0.03 electron. A positive imbalance makes Vzz more positive, but uneven p orbitals, which aren't counted, often outweigh it.", "At Y1 and Y2, a coarser mesh of k-points may change the gradient by up to a quarter, or by 0.04 × 10²¹ V/m² where it is small.", "Where the asymmetry is near 1, Vzz's sign and axis say little."]}, "run_times": {"this_property": ["r²SCAN single point with electric field gradients, 2 runs (16 atoms): 29 s (300 k-points) and 54 s (768 k-points) on 16 vCPUs (Intel Xeon).", "r²SCAN single point (16 atoms, 300 k-points): 45 s on 16 vCPUs (Intel Xeon).", "Together these used 34 vCPU-minutes."]}}